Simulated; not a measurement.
{"formula": "Y4Ga2Te", "space_group": "I-42d", "property": "electric field gradients and quadrupole couplings", "method": {"name": "r²SCAN", "program": "dft", "known_error": "In our tests on 74 crystals, 83 quadrupole couplings of various elements lay typically 10% from the measured ones, and within 25% four times in five, though small ones can be far off."}, "notes": ["The gradients are for atoms at rest. Vzz is the tensor's principal value of largest size. A coupling is the size of eQVzz/h, for the isotope's tabulated quadrupole moment Q (Stone, IAEA, INDC(NDS)-0833, 2021).", "Spin–orbit coupling is left out, which can move the gradients at and beside Te. In our tests it moved some heavy elements' by next to nothing, and Bi's in Bi₂Se₃ by over half."], "caution": "Some of these results are doubtful; see the notes after them.", "structure": {"cell": {"a": 9.067, "c": 8.973}, "sites": [["Y", "16e", 0.071, 0.1768, 0.3183], ["Ga", "8d", 0.3659, 0.25, 0.125], ["Te", "4a", 0, 0, 0]], "relaxed_in": "r²SCAN", "starting_structure": "a calculated one from the Alexandria database"}, "values": {"sites": {"Y": {"Vzz_1e21_V_per_m2": -3.67, "asymmetry": 0.21}, "Ga": {"Vzz_1e21_V_per_m2": -3.75, "asymmetry": 0.6, "Vzz_axis": "towards a neighbouring Y", "isotope": "69Ga", "quadrupole_coupling_size_MHz": 15.5, "highest_NQR_line_MHz": 8.2}, "Te": {"Vzz_1e21_V_per_m2": 11.6, "asymmetry": 0.0}}}, "ground_state": {"method": "r²SCAN", "program": "dft", "energy_above_hull_meV_per_atom": 58, "magnetic_order": "none"}, "notes_on_the_results": {"notes": ["By Löwdin's projections, Ga's p orbital along the axis of Vzz holds 0.96 electrons, and the two across it 0.91 each on average. These counts move charge from anions to cations, so they compare only between sites with like neighbours, and to about 0.03 electron. In our tests an imbalance of under 0.2 electron followed the gradient poorly.", "At Y and Te, a coarser mesh of k-points may change the gradient by up to a quarter, or by 0.04 × 10²¹ V/m² where it is small."]}, "run_times": {"this_property": ["r²SCAN single point with electric field gradients (14 atoms, 8×8×8 k-mesh): 45 s on 16 vCPUs (Intel Xeon).", "r²SCAN single point with electric field gradients (14 atoms, 256 k-points): 34 s on 4 vCPUs (AMD EPYC).", "r²SCAN single point (14 atoms, 256 k-points): 49 s on 4 vCPUs (AMD EPYC).", "Together these used 18 vCPU-minutes."]}}